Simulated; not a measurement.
{"formula": "Sn4SbSeS2", "space_group": "P2/m", "property": "Mössbauer parameters", "of": {"nucleus": "119Sn"}, "method": {"name": "r²SCAN+rVV10", "program": "dft", "known_error": "In our tests its isomer shifts missed 27 measured ones by 0.12 mm/s on average, and its splittings were typically a quarter off, and too large for tin(II)."}, "notes": ["The parameters are for atoms at rest. Velocities are for the γ ray of 23.87 keV. The splitting has the sign of eQVzz, for the excited level's tabulated quadrupole moment Q of −132 mb (Stone, IAEA, INDC(NDS)-0833, 2021). A site's number counts its element's sites in the structure's order.", "The isomer shift is against CaSnO₃ or SnO₂, from the density at the nucleus by a straight line that is fitted to the measured shifts of 27 sites. How well it ranks similar crystals hasn't been tested.", "Spin–orbit coupling is left out, which can move the gradients at and beside Sn and Sb. In our tests it moved some heavy elements' by next to nothing, and Bi's in Bi₂Se₃ by over half."], "structure": {"cell": {"a": 7.183, "b": 4.189, "c": 7.254, "beta": 110.03}, "sites": [["Sn", "2m", 0.2614, 0, 0.7523], ["Sn", "2n", 0.2623, 0.5, 0.2551], ["Sb", "1a", 0, 0, 0], ["Se", "1f", 0, 0.5, 0.5], ["S", "1e", 0.5, 0.5, 0], ["S", "1g", 0.5, 0, 0.5]], "relaxed_in": "r²SCAN+rVV10", "starting_structure": "a calculated one from the Alexandria database"}, "values": {"sites": {"Sn1": {"isomer_shift_mm_per_s": 3.48, "quadrupole_splitting_mm_per_s": 0.93, "Vzz_1e21_V_per_m2": -11.2, "asymmetry": 0.0, "Vzz_axis": "along its bonds to S and Sb"}, "Sn2": {"isomer_shift_mm_per_s": 3.19, "quadrupole_splitting_mm_per_s": -0.97, "Vzz_1e21_V_per_m2": 11.7, "asymmetry": 0.09, "Vzz_axis": "along its bonds to S and Se"}}, "mean_isomer_shift_mm_per_s": 3.34}, "ground_state": {"method": "r²SCAN+rVV10", "program": "dft", "energy_above_hull_meV_per_atom": 110, "magnetic_order": "none"}, "notes_on_the_results": {"notes": ["By Löwdin's projections, Sn1's valence shell holds 1.82 s and 1.81 p electrons, of which the p orbital along the axis of Vzz holds 0.68 electrons, and the two across it 0.56 each on average; Sn2's valence shell holds 1.76 s and 1.92 p electrons, of which the p orbital along the axis of Vzz holds 0.56 electrons, and the two across it 0.68 each on average. These counts move charge from anions to cations, so they compare only between sites with like neighbours, and to about 0.03 electron. In our tests an imbalance of under 0.2 electron followed the gradient poorly. In a few test crystals an s electron was worth about +3.6 mm/s of shift, and a p electron −0.4."]}, "run_times": {"this_property": ["r²SCAN+rVV10 single point with electric field gradients, 2 runs (8 atoms): 18 s (972 k-points) and 36 s (1,920 k-points) on 16 vCPUs.", "r²SCAN+rVV10 single point (8 atoms, 420 k-points): 12 s on 16 vCPUs (Intel Xeon).", "Together these used 18 vCPU-minutes."]}}